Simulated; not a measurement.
{"formula": "AgRe4O8F13", "space_group": "C2", "property": "electric field gradients and quadrupole couplings", "method": {"name": "r²SCAN+rVV10", "program": "dft", "known_error": "In our tests on 74 crystals, 83 quadrupole couplings of various elements lay typically 10% from the measured ones, and within 25% four times in five, though small ones can be far off."}, "notes": ["The gradients are for atoms at rest. Vzz is the tensor's principal value of largest size. A coupling is the size of eQVzz/h, for the isotope's tabulated quadrupole moment Q (Stone, IAEA, INDC(NDS)-0833, 2021). A site's number counts its element's sites in the structure's order. The gradients are calculated with harder PAW data than usual, which can change the gradients at elements other than Re by about a tenth.", "Spin–orbit coupling is left out, which can move the gradients at and beside Re. In our tests it moved some heavy elements' by next to nothing, and Bi's in Bi₂Se₃ by over half.", "The remaining notes are on the crystal's structure and ground state.", "r²SCAN+rVV10 puts Cu's and Ag's filled d levels too high, so such a compound's gap is typically 1 to 2 eV too narrow, and can close.", "With spin–orbit coupling a gap in r²SCAN+rVV10 is usually too narrow, so it needn't be nearer the real one than the gap without."], "values": {"sites": {"Ag": {"Vzz_1e21_V_per_m2": -1.91, "asymmetry": 0.04}, "Re1": {"Vzz_1e21_V_per_m2": -31.1, "asymmetry": 0.09, "Vzz_axis": "towards a neighbouring O", "isotope": "187Re", "quadrupole_coupling_size_MHz": 1458, "highest_NQR_line_MHz": 437}, "Re2": {"Vzz_1e21_V_per_m2": 15.3, "asymmetry": 0.36, "Vzz_axis": "at 37° to its shortest bond (to O)", "isotope": "187Re", "quadrupole_coupling_size_MHz": 718, "highest_NQR_line_MHz": 210}, "O1": {"Vzz_1e21_V_per_m2": 7.08, "asymmetry": 0.39, "isotope": "17O", "quadrupole_coupling_size_MHz": 4.38, "highest_NQR_line_MHz": 1.28}, "O2": {"Vzz_1e21_V_per_m2": 6.7, "asymmetry": 0.15, "isotope": "17O", "quadrupole_coupling_size_MHz": 4.15, "highest_NQR_line_MHz": 1.24}, "O3": {"Vzz_1e21_V_per_m2": 5.72, "asymmetry": 0.15, "isotope": "17O", "quadrupole_coupling_size_MHz": 3.54, "highest_NQR_line_MHz": 1.06}, "O4": {"Vzz_1e21_V_per_m2": 6.04, "asymmetry": 0.12, "isotope": "17O", "quadrupole_coupling_size_MHz": 3.74, "highest_NQR_line_MHz": 1.12}, "F1": {"Vzz_1e21_V_per_m2": 10.3, "asymmetry": 0.37}, "F2": {"Vzz_1e21_V_per_m2": 13.1, "asymmetry": 0.14}, "F3": {"Vzz_1e21_V_per_m2": 10.4, "asymmetry": 0.21}, "F4": {"Vzz_1e21_V_per_m2": 12.0, "asymmetry": 0.27}, "F5": {"Vzz_1e21_V_per_m2": 12.2, "asymmetry": 0.07}, "F6": {"Vzz_1e21_V_per_m2": 12.7, "asymmetry": 0.27}, "F7": {"Vzz_1e21_V_per_m2": 12.1, "asymmetry": 0.13}}}, "structure": {"cell": {"a": 27.102, "b": 4.832, "c": 5.232, "beta": 96.72}, "sites": [["Ag", "2a", 0, 0, 0], ["Re", "4c", 0.0746, 0.4173, 0.544], ["Re", "4c", 0.1964, 0.9407, 0.1078], ["O", "4c", 0.0765, 0.2379, 0.266], ["O", "4c", 0.1323, 0.5436, 0.6077], ["O", "4c", 0.1443, 0.7556, 0.1143], ["O", "4c", 0.1818, 0.2403, 0.2409], ["F", "2b", 0, 0.2624, 0.5], ["F", "4c", 0.0446, 0.7274, 0.3817], ["F", "4c", 0.0462, 0.568, 0.8366], ["F", "4c", 0.0822, 0.1066, 0.756], ["F", "4c", 0.1859, 0.0472, 0.7678], ["F", "4c", 0.2328, 0.6193, 0.9377], ["F", "4c", 0.2334, 0.7915, 0.3894]], "relaxed_in": "r²SCAN+rVV10", "starting_structure": "a guess, made by putting other elements into another crystal's structure, and relaxing or resizing it with learned potentials"}, "ground_state": {"method": "r²SCAN+rVV10", "program": "dft", "energy_above_hull_meV_per_atom": 0, "magnetic_order": "none"}, "notes_on_the_results": {"notes": ["By Löwdin's projections, Re1's d orbitals hold 4.36 electrons, and dxy + dx²−y² − (dxz + dyz)/2 − dz² is −0.10, with z along the axis of Vzz; Re2's d orbitals hold 4.37 electrons, and dxy + dx²−y² − (dxz + dyz)/2 − dz² is −0.02, with z along the axis of Vzz. These counts move charge from anions to cations, so they compare only between sites with like neighbours, and to about 0.03 electron. A positive imbalance makes Vzz more positive, but uneven p orbitals, which aren't counted, often outweigh it.", "The remaining notes are on the crystal's structure and ground state.", "The crystal's relaxation began in space group P1 with 26 atoms in the primitive cell, and ended within 0.03 Å of the higher symmetry of space group C2."]}, "run_times": {"this_property": ["r²SCAN+rVV10 single point with electric field gradients (26 atoms, 144 k-points, 800 eV cutoff): 2.9 min on 16 vCPUs (Intel Xeon).", "r²SCAN+rVV10 single point (26 atoms, 144 k-points): 28 s on 16 vCPUs (AMD EPYC).", "Together these used 53 vCPU-minutes."]}}